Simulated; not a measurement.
{"formula": "Rb2AgPBr6", "space_group": "Fm-3m", "property": "band gap", "method": {"name": "HSE06, without phonons or spin–orbit coupling, but for the values that name the coupling", "program": "dft", "known_error": "In our tests on 80 compounds of Cu or Ag, HSE06 missed the measured gap by 0.35 eV on average, and was usually too narrow."}, "notes": ["HSE06's band edges were sought on its k-mesh, at points where the ground state's bands lie at or near their edges, and where its own levels pointed to a narrower gap. So a place that symmetry doesn't fix is usually taken from those bands, and is only rough.", "Coordinates of k are in the reciprocal axes of the conventional cell."], "values": {"band_gap_eV": 0.96, "gap_type": "indirect", "valence_top_at": "X", "conduction_bottom_at": "L", "least_direct_gap_eV": 2.29, "least_direct_gap_at": "near k = (0.71, 0.51, 0.28)", "band_gap_with_spin_orbit_eV": 0.95}, "structure": {"cell": {"a": 10.639}, "sites": [["Rb", "8c", 0.25, 0.25, 0.25], ["Ag", "4a", 0, 0, 0], ["P", "4b", 0.5, 0.5, 0.5], ["Br", "24e", 0.2587, 0, 0]], "relaxed_in": "r²SCAN+rVV10", "starting_structure": "a calculated one from the Alexandria database"}, "ground_state": {"method": "r²SCAN+rVV10", "program": "dft", "energy_above_hull_meV_per_atom": 23, "band_gap_eV": 0.52, "magnetic_order": "none"}, "notes_on_the_results": {"notes": ["The gap with spin–orbit coupling is HSE06's, less the 0.01 eV that the coupling takes from the gap in r²SCAN on this structure."]}, "run_times": {"this_property": ["HSE06 single point with band energies (10 atoms, 4×4×4 k-mesh, bands at 1 k-point): 13 s on 16 vCPUs (Intel Xeon).", "HSE06 single point (10 atoms, 4×4×4 k-mesh): 19 s on 16 vCPUs (Intel Xeon).", "r²SCAN single point, 2 runs (10 atoms): 6 s (3×3×3 k-mesh) and 7 s (5×5×5 k-mesh) on 4 vCPUs (Intel Xeon).", "r²SCAN single point with band energies, 5 runs (10 atoms, 4×4×4 k-mesh): from 9 s (bands at 9 k-points) to 20 s (bands at 34 k-points) on 4 vCPUs (Intel Xeon), summing to 63 s.", "r²SCAN+SOC single point with band energies (10 atoms, 4×4×4 k-mesh, with a search for the band edges over many further k-points): 14 s on 16 vCPUs (Intel Xeon).", "Together these used 17 vCPU-minutes.", "Of these, the runs added for a study of the band edges with spin–orbit coupling (methods run: r²SCAN, r²SCAN+SOC) used 8.8 vCPU-minutes.", "A calculation may also rest on runs that weren't added for it."]}}